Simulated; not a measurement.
{"formula": "KMgIrH6", "space_group": "P312", "property": "effective masses", "method": {"name": "r²SCAN without spin–orbit coupling or phonons, as the bare bands' conductivity masses, averaged over each edge's carriers at 300 K", "program": "The DFT code and BoltzTraP2 26.3.1"}, "notes": ["A carrier's mass is the harmonic mean over directions.", "The distance to the next band is the least at one k-point, among the states within 0.1 eV of the edge.", "Spin–orbit coupling on its heavy atoms can change the masses markedly.", "Values are capped at 50 mₑ. A heavier mass is only rough, and the interpolation's noise can make it far too light.", "Coordinates of k are in the reciprocal axes of the conventional cell.", "The remaining notes are on the crystal's structure and ground state.", "The gap in r²SCAN is typically 20 to 30% too narrow, by our tests.", "With spin–orbit coupling a gap in r²SCAN is usually too narrow, so it needn't be nearer the real one than the gap without."], "caution": "Some of these results are doubtful; see the notes after them.", "values": {"electron_mass_mₑ": 1.0, "electron_masses_by_direction_mₑ": {"in the ab plane": 1.2, "along c": 0.8}, "electron_density_of_states_mass_mₑ": 1.7, "effective_density_of_conduction_states_at_300_K_per_cm3": 5.5e+19, "conduction_bottom_at": "near k = (0.67, −0.33, 0.41)", "distance_to_the_next_conduction_band_eV": 1.47, "hole_mass_mₑ": 19, "hole_masses_by_direction_mₑ": {"in the ab plane": 14, "along c": "over 50"}, "hole_density_of_states_mass_mₑ": 34, "effective_density_of_valence_states_at_300_K_per_cm3": 4.9e+21, "valence_top_at": "near k = (0.67, −0.33, 0.11)", "distance_to_the_next_valence_band_eV": 0.0}, "structure": {"cell": {"a": 4.764, "c": 5.791}, "sites": [["K", "1a", 0, 0, 0], ["Mg", "1d", "1/3", "2/3", 0.5], ["Ir", "1f", "2/3", "1/3", 0.5], ["H", "6l", 0.3876, 0.0612, 0.6756]], "relaxed_in": "r²SCAN", "starting_structure": "a calculated one from the Alexandria database"}, "ground_state": {"method": "r²SCAN", "program": "dft", "energy_above_hull_meV_per_atom": 0, "magnetic_order": "none"}, "notes_on_the_results": {"notes": ["Holes, whose edge lies at a point near k = (0.67, −0.33, 0.11): 13.6 mₑ in the ab plane and 81 along c, with a harmonic mean of 18.8. Their density-of-states mass, with all bands and valleys, is 33.7 mₑ. At the edge's own wavevector, the next band lies 0.14 eV lower. Among the states within 0.1 eV of the edge, that vertical distance falls to zero.", "HSE06 puts the valence top near k = (0, 0, 0.25), so the holes' masses may differ from these."], "on_the_method": {"known_error": "We have no test on bands as narrow as its holes', whose masses depend strongly on the functional, and whose real carriers often hop as small polarons."}}, "run_times": {"this_property": ["r²SCAN single point with band energies, 3 runs (9 atoms, 81 k-points): from 7 s (bands at 69 k-points) to 8 s (bands at 178 k-points) on 4 vCPUs (Intel Xeon), summing to 22 s.", "r²SCAN single point with band energies, 3 runs (9 atoms, 81 k-points): from 7 s (bands at 292 k-points) to 10 s (bands at 320 k-points) on 16 vCPUs (Intel Xeon), summing to 26 s.", "BoltzTraP2, band interpolation and Boltzmann transport (9 atoms, 5 bands, 503 irreducible k-points): 7 s on 4 vCPUs (Intel Xeon).", "Together these used 8.9 vCPU-minutes."]}}